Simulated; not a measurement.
{"formula": "Li3TlTiS4", "space_group": "P-43m", "property": "point defect", "of": {"defect": "Nb on Ti's site"}, "method": {"name": "r²SCAN+rVV10 supercell at one k-point, searched from several starting structures in PBEsol, corrected for its size, and set against HSE06's band edges", "program": "VASP 6.6.1, with our DFT code for the band edges and the permittivity, and pydefect 0.10.1 for the correction"}, "notes": ["Charges from +1 to −1 were calculated, in a supercell of 54 atoms whose images lie 10.5 Å apart. There, at one mean-value k-point, away from Γ, VASP relaxed ten defect structures with PBEsol, and then, with r²SCAN+rVV10, the best at each charge that the defect held. A relaxation stops, often at its first step in the second functional, once it is predicted to gain under 4 meV more in the first or 8 meV in the second, and that gain is counted. One that runs out of steps may have up to 50 meV left. The size correction (after Kumagai and Oba) uses a static permittivity of 7.6.", "Where Nb has a partly filled d or f shell, its levels are less sure, since r²SCAN misplaces such a shell.", "The remaining notes are on the crystal's structure and ground state.", "The gap in r²SCAN+rVV10 is typically 20 to 30% too narrow, by our tests."], "caution": "Some of these results are doubtful; see the notes after them.", "structure": {"cell": {"a": 6.075}, "sites": [["Li", "3c", 0, 0.5, 0.5], ["Tl", "1a", 0, 0, 0], ["Ti", "1b", 0.5, 0.5, 0.5], ["S", "4e", 0.2869, 0.2869, 0.2869]], "relaxed_in": "r²SCAN+rVV10", "starting_structure": "a calculated one, made by putting other elements into a structure from the Materials Project or the Crystallography Open Database and relaxing it with the learned potential PET-OMat"}, "values": {"host_band_gap_eV": 3.6, "stable_charges": [1, 0, -1], "transition_levels": [{"charges": "+1/0", "above_valence_band_eV": 2.62, "below_conduction_band_eV": 0.99}, {"charges": "0/-1", "above_valence_band_eV": 3.24, "below_conduction_band_eV": 0.36}], "formation_energy_with_fermi_level_at_valence_band_top_eV": {"+1": -1.2, "0": 1.42, "-1": 4.66}, "formation_energy_with_fermi_level_in_mid_gap_eV": 0.6, "growth_for_these_energies": {"favours_the_defect": "most", "chemical_potentials_from_elements_at_0_K_eV": {"Nb": -3.3, "Ti": -4.13}, "in_equilibrium_with": ["the phases into which the crystal would decompose, in its place", "solid Li₂S from the Materials Project", "solid Li₂TiS₃ from Alexandria", "solid Tl₄TiS₄ from the Materials Project", "solid Li₅Nb₇S₁₄ from the Materials Project", "solid Tl₃NbS₄ from the Materials Project"]}, "unpaired_electrons": {"+1": 0, "0": 1, "-1": 2}, "capture_of_a_carrier": {"charge_before": 0, "captures": "hole", "zero_phonon_line_eV": 2.62, "relaxation_energy_eV": 0.38, "mean_phonon_energy_meV": 51, "huang_rhys_factor": 7.5, "classical_barrier_to_nonradiative_capture_eV": 3.27, "emission_peak_if_radiative_eV": 2.23, "emission_width_at_300_K_eV": 0.38}}, "ground_state": {"method": "r²SCAN+rVV10", "program": "our DFT code", "energy_above_hull_meV_per_atom": 75, "magnetic_order": "none"}, "notes_on_the_results": {"notes": ["Aligned by the mean electrostatic potential, HSE06's valence-band top lies 0.31 eV below r²SCAN+rVV10's, and its conduction-band bottom 0.39 eV above r²SCAN+rVV10's, whose gap is 2.91 eV with the supercell's settings. These values leave out spin–orbit coupling, which narrows the ground state's gap by 0.07 eV. Unless it is said below, a deep level stays put while those edges move, so its depth changes by that edge's shift.", "At a charge of +1, it has 4 S at 2.28 Å, where Ti had 4 S at 2.24 Å. At a charge of 0, with one unpaired electron and 85% of the atoms' spin on one Nb, it has 4 S at 2.33 Å, where Ti had 4 S at 2.24 Å. At a charge of −1, with two unpaired electrons and 73% of the atoms' spin on one Nb, it has 4 S at 2.36 Å, where Ti had 4 S at 2.24 Å.", "These energies put the crystal 75 meV per atom above its competing phases of other formulas, so it is taken as level with them, which narrows the chemical potentials' range or fixes them.", "At a charge of 0 the defect can capture a hole from the valence-band top, which frees 2.62 eV. The atoms then move, by 2.1 amu^½ Å in mass-weighted distance, and give 0.38 eV to phonons, so the emission peaks at 2.23 eV. Of that relaxation, 0.16 eV is the correction for the cell's size, mostly for the ions' polarisation beyond it. The motion and its forces are only those within the cell. By the forces that set off that motion, the phonons' mean energy is 51 meV, and so the Huang–Rhys factor is 7.5. That makes the band 0.33 eV wide at half its height in the cold, and 0.38 eV at 300 K. The two states' parabolas cross 3.3 eV up, which is the classical barrier to capture without light. Any error in HSE06's gap passes into these energies. Stiff modes rule the phonons' mean energy, so the Huang–Rhys factor is a lower bound. This isn't the light of a transition within Nb's own d or f shells, which wasn't calculated. The hole is taken from its band's edge, though by this method it first traps itself in this crystal, by 0.55 eV, which would lower the zero-phonon line by as much. In our tests in GaN, this method's emission peaks were 0.15 to 0.9 eV too low.", "With the Fermi level less than 1.20 eV above the valence-band top its energy is below zero, so it would form until it had pushed the Fermi level back. No growth is in equilibrium with so unstable a crystal. Its own atoms' chemical potentials are on average 0.08 eV higher than those that are used, and one element's may be many times that, which would shift the formation energies, but not the levels.", "The level (0/−1) lies inside r²SCAN's own conduction band, and would leave the gap if it moved with that edge to HSE06's. Each charge's spin was chosen at a k-point that splits degenerate levels, and in PBEsol unless another came close there, so a higher one may be the true one. Only the nearest neighbours are listed, so longer bonds may be left out. In such a compound of Tl, HSE06's gap may be too wide as well as too narrow, and the levels' depths err with it. The edges' error also passes into the formation energies of charged states, and of those with a shallow or localised carrier."], "on_the_method": {"known_error": "Twenty donors' levels were 0.15 eV from measured ones on average, but the seven deeper than 0.1 eV were 0.4 off and the worst 1.4; formation energies were 0.5 eV off for Schottky and Frenkel pairs, nearly all in halides, and a like calculation of neutral oxygen vacancies was 0.8 eV off."}}, "run_times": {"this_property": ["Our DFT code, r²SCAN single point, 2 runs (9 atoms): 7 s (256 k-points) and 8 s (54 k-points) on 4 vCPUs (AMD EPYC).", "Our DFT code, r²SCAN single point with band energies, 3 runs (9 atoms): from 8 s (54 k-points, bands at 19 k-points) to 8 s (5×5×5 k-mesh, bands at 4 k-points) on 4 vCPUs, summing to 24 s.", "Our DFT code, HSE06 single point with band energies, 2 runs (9 atoms, 54 k-points): 23 s (bands at 2 k-points) and 30 s (bands at 1 k-point) on 16 vCPUs (Intel Xeon).", "Our DFT code, r²SCAN DFPT Γ-point phonons, permittivity and Born charges with their ground state (9 atoms, 5×5×5 k-mesh, further k-points of its own for the field's response): 20 s on 16 vCPUs (Intel Xeon).", "pydefect, finite-size charge corrections, 12 runs: 2 to 3 s each on 4 vCPUs (AMD EPYC), summing to 30 s.", "Its runs, timed or not, include those on the perfect crystal, and any on an element, but not those behind its hull of competing phases."]}}